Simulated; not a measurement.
{"formula": "BaY2GeN4", "space_group": "Cmcm", "property": "spin–orbit splittings at the band edges", "method": {"name": "r²SCAN with spin–orbit coupling", "program": "dft", "known_error": "In our tests on 11 semiconductors with no atom heavier than tellurium, r²SCAN's split-off energies were typically 5% under the measured ones (in Carrier and Wei, arXiv:cond-mat/0403409), while its gaps are usually too narrow, and its spin splittings have had only one test against measurement (Sakano et al., arXiv:1205.3005)."}, "notes": ["The bands, and so the gap, were made self-consistent with spin–orbit coupling, with no atom moved.", "The crystal has an inversion, which with time reversal keeps every level twofold, so no band's spins are split.", "Coordinates of k are in the reciprocal axes of the conventional cell.", "The remaining notes are on the crystal's structure and ground state.", "The gap in r²SCAN is typically 20 to 30% too narrow, by our tests."], "structure": {"cell": {"a": 3.433, "b": 12.198, "c": 11.83}, "sites": [["Ba", "4c", 0, 0.0904, 0.25], ["Y", "8f", 0, 0.3692, 0.0396], ["Ge", "4c", 0, 0.819, 0.25], ["N", "4a", 0, 0, 0], ["N", "4c", 0, 0.4054, 0.25], ["N", "8f", 0, 0.2576, 0.6176]], "relaxed_in": "r²SCAN", "starting_structure": "a calculated one from the Alexandria database"}, "values": {"r²SCAN_gap_without_the_coupling_eV": 1.22, "r²SCAN_gap_with_the_coupling_eV": 1.21, "valence_top_at": "Γ", "conduction_bottom_at": "zone-boundary point k = (0, 1, 0)", "valence_spin_splitting_meV": 0, "valence_spin_splitting_coefficient_α_eV_Å": 0, "conduction_spin_splitting_meV": 0, "conduction_spin_splitting_coefficient_α_eV_Å": 0}, "ground_state": {"method": "r²SCAN", "program": "dft", "energy_above_hull_meV_per_atom": 64, "magnetic_order": "none"}, "notes_on_the_results": {"notes": ["Without the coupling, neither edge is a threefold level that lies clear of the other bands, so no split-off energy is given."]}, "run_times": {"this_property": ["r²SCAN+SOC single point with band energies (16 atoms, 48 k-points, with a search for the band edges over many further k-points): 18 s on 16 vCPUs (AMD EPYC)."]}}